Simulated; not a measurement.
{"formula": "NaCuPO4", "space_group": "P2_12_12_1", "property": "Bader charges", "method": {"name": "r²SCAN+U (U = 3 eV on Cu), with Bader's analysis of the density", "program": "our DFT code", "known_error": "In our tests on over 100 crystals, our DFT code's and VASP's mean charges of an element differed by 0.01 e in the median, and by about 0.3 e at most, in perchlorates, where our DFT code's match a calculation with all the electrons."}, "notes": ["A Bader charge is not an oxidation state: in a salt it's usually smaller, and in an alloy it also counts how the atoms share the space.", "Our own script averages the atoms' charges, and gives any maximum of the density on a bond between two like atoms of a non-metal or metalloid to those atoms.", "The remaining notes are on the crystal's structure and ground state.", "A real form can lie above another if it is made at high pressure or temperature. DFT can also misrank two forms, as r²SCAN puts rutile above anatase, and hcp Co above bcc.", "In our tests on ten oxides and oxychlorides of divalent Cu, the gap in r²SCAN with a U missed measured ones by 0.4 eV on average, and was from 1.0 too narrow to 0.4 too wide.", "r²SCAN+U can choose the wrong magnetic order, or give one to a crystal that really has none."], "values": {"mean_charges_e": {"Na": 0.9, "Cu": 1.29, "P": 3.86, "O": -1.51}, "mean_basin_volumes_Å3": {"Na": 8.6, "Cu": 11.1, "P": 2.9, "O": 15.2}}, "structure": {"cell": {"a": 4.784, "b": 7.165, "c": 9.72}, "sites": [["Na", "4a", 0.0184, 0.2308, 0.1875], ["Cu", "4a", -0.0016, 0.0649, 0.5432], ["P", "4a", 0.0679, 0.9763, 0.8666], ["O", "4a", 0.1676, 0.034, 0.7224], ["O", "4a", 0.2002, 0.7811, 0.8962], ["O", "4a", 0.2108, 0.1091, 0.971], ["O", "4a", 0.2485, 0.5216, 0.1227]], "relaxed_in": "r²SCAN+U (U = 3 eV on Cu)", "starting_structure": "a calculated one from the Materials Project"}, "ground_state": {"method": "r²SCAN+U", "program": "our DFT code", "energy_above_hull_meV_per_atom": 7, "magnetic_order": "antiferromagnetic"}, "notes_on_the_results": {"notes": ["The remaining notes are on the crystal's structure and ground state.", "The crystal lies 7 meV per atom above another structure of this formula, a measured one (COD 2001497) in space group P2_1/c."]}, "run_times": {"this_property": ["Our DFT code, r²SCAN+U single point with Bader charges (28 atoms, 120 k-points, spin-polarised): 92 s on 16 vCPUs (AMD EPYC)."]}}